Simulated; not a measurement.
{"formula": "PaOCl", "space_group": "R-3m", "property": "magnetic ground state among collinear orders", "method": {"name": "r²SCAN+rVV10", "program": "our DFT code", "known_error": "On compounds of Ce, Yb and the actinides in our tests, it told rightly whether a magnet has a net moment or is an antiferromagnet in 29 of 41, and gave moments to 30 of 43 that have no magnetic order. Its competing phases and elements may have used any of our builds. Put on one zero, their energies agreed within 0.13 meV per atom in nine of ten, but about one magnetic run in fifty ended in another state."}, "notes": ["The moments are spins alone, and a site's is that within a sphere whose radius is about 0.4 of its atom's shortest bond.", "The values with spin–orbit coupling rest on a further run, with no atom moved and the spins started along c. All the others leave it out.", "Few compounds of Pa have been made, so a missing competing phase is likelier than usual.", "A partly filled 5f shell has several states in r²SCAN, and a calculation can end in one that is up to 0.1 eV per atom above the lowest, with another gap and another ranking of the magnetic orders.", "The moments on protactinium are the spins alone, without the orbital moment, which opposes the spin and is usually as large or larger. The real moments on protactinium, and their order, may be quite different, or they may vanish.", "r²SCAN puts the filled 5f levels of protactinium too high and the empty ones too low, so the real gap may be much wider than r²SCAN's, as it was by 1.5 to 2 eV in our tests of three dioxides.", "The ground state's two gaps alone don't show whether spin–orbit coupling has inverted the bands."], "caution": "Some of these results are doubtful; see the notes after them.", "structure": {"cell": {"a": 3.915, "c": 28.01}, "sites": [["Pa", "6c", 0, 0, 0.215], ["O", "6c", 0, 0, 0.1298], ["Cl", "6c", 0, 0, 0.3846]], "relaxed_in": "r²SCAN+rVV10", "starting_structure": "a calculated one from the Alexandria database"}, "values": {"magnetic_order": "antiferromagnetic", "kind_of_order_is_decided_in_this_method": true, "net_moment_μB_per_formula_unit": 0.0, "site_moments_μB": {"Pa": [0.82, -0.82, 0.72, -0.72]}, "with_spin_orbit": {"sizes_of_spin_moments_μB": {"Pa": {"from": 0.62, "to": 0.73}}}, "without_it_on_the_same_k_points": {"sizes_of_spin_moments_μB": {"Pa": 0.77}}}, "ground_state": {"method": "r²SCAN+rVV10", "program": "our DFT code", "energy_above_hull_meV_per_atom": 34}, "repeats": [{"of": "relaxation and ground state", "report": ["VASP relaxed PaOCl again in r²SCAN+rVV10, from our DFT code's structure but with its own starting spins, with VASP's own PAW files and energies of the elements. Our DFT code's values are in brackets.", "It has space group R-3m, with a = 3.919 Å (3.915 Å), c = 28.019 Å (28.010 Å), and no atom shifted by more than 0.002 Å within the cell.", "Formation energy: −2.896 eV per atom (−2.883).", "Volume: 20.71 Å³ per atom (20.65).", "Gap: 0.22 eV (0.20).", "Net moment: 0.00 μB per formula unit (0.00).", "Largest site moment: 0.85 μB (0.82).", "Magnetism: antiferromagnetic, with no net moment. Spins are opposed in 1/6 of the Pa–Pa pairs at 3.53 Å and in 1/3 at 3.92 Å. The spins form (012) layers 3.3 Å apart, two up and two down. The moments within atomic spheres, whose radii are about 0.4 of each atom's shortest bond and so grow with it, are Pa ±0.85 and ±0.77 μB.", "This is the lowest state found from ten collinear starts. On the structure relaxed from parallel spins, rougher runs with fewer k-points give the states these energies in meV per Pa, by the share of Pa–Pa pairs that are opposed: parallel, 0; none at 3.53 Å and all at 7.01 Å, +0.1; this order (1/6 at 3.53 Å and 1/6 at 7.01 Å), +10.5; 1/3 at 3.53 Å and 2/3 at 7.01 Å, +35; all at 3.53 Å and none at 7.01 Å, +117. With each relaxed and with the full k-points, this state lies 6.3 meV per Pa below parallel spins. The list leaves out further states, from +36 up.", "This order strains the crystal by up to 0.5% and shifts atoms by up to 0.06 Å, which is averaged out in the structure above. Before that averaging, half of Pa has 4 O (1 at 2.27, 2 at 2.32 and 1 at 2.43 Å) and half has 4 O (2 at 2.26, 1 at 2.29 and 1 at 2.35 Å)."], "run_times": {"this_calculation": ["VASP, r²SCAN+rVV10 single point, 7 runs (light settings): from 91 s (6 atoms, 49 k-points, spin-polarised) to 8.6 min (12 atoms, 100 k-points, spin-polarised) on 4 vCPUs, summing to 27 min.", "VASP, r²SCAN+rVV10 single point, 6 runs (spin-polarised, light settings): from 4.8 min (12 atoms, 100 k-points) to 33 min (24 atoms, 64 k-points) on 16 vCPUs, summing to 84 min.", "The learned potential PET-OMat, finite-difference Hessian to precondition DFT's relaxation, 9 runs: from 8 s (6 atoms) to 15 s (24 atoms) on 4 vCPUs, summing to 1.7 min.", "VASP, r²SCAN+rVV10 relaxation, 7 runs (spin-polarised): from 5.8 min (6 atoms, 200 k-points, 4 steps) to 27 min (12 atoms, 200 k-points, 3 steps) on 16 vCPUs, summing to 2.0 h.", "VASP, r²SCAN+rVV10 relaxation, 2 runs (24 atoms, spin-polarised): 30 min (48 k-points, 3 steps) and 69 min (42 k-points, 7 steps) on 32 vCPUs (AMD EPYC).", "VASP, r²SCAN+rVV10 single point with band energies (24 atoms, 48 k-points, bands at 156 k-points, spin-polarised): 40 min on 32 vCPUs (AMD EPYC).", "Together these used 130 vCPU-hours."]}}], "notes_on_the_results": {"notes": ["By their coarse meshes of k-points, the list's energies can be several meV off.", "Learned potentials relaxed some other structures of this formula and put them higher, and DFT didn't calculate them, so one may still be lower.", "Spins are opposed in 1/6 of the Pa–Pa pairs at 3.53 Å and in 1/3 at 3.91 Å. The spins form (012) layers 3.3 Å apart, two up and two down.", "This is the lowest state found from 15 collinear starts. The list's distances and energies, per Pa, are from rougher runs with fewer k-points, on the structure relaxed from parallel spins. With the two compared states relaxed and with the full k-points, this state lies 3.1 meV per Pa below parallel spins. The list leaves out further states, from +37 up.", "In its magnetic order, a distortion strains the crystal by up to 0.5% and shifts atoms by up to 0.06 Å, which is averaged out in the structure that is given. Before that averaging, half of Pa has 4 O (1 at 2.27, 2 at 2.32 and 1 at 2.42 Å) and half has 4 O (2 at 2.26, 1 at 2.29 and 1 at 2.36 Å)."]}}